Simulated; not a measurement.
{"formula": "C17H17BrO4", "space_group": "P-1", "property": "electric field gradients and quadrupole couplings", "method": {"name": "r²SCAN+rVV10", "program": "dft", "known_error": "In our tests on 74 crystals, 83 quadrupole couplings of various elements lay typically 10% from the measured ones, and within 25% four times in five, though small ones can be far off."}, "notes": ["The gradients are for atoms at rest. Vzz is the tensor's principal value of largest size. A coupling is the size of eQVzz/h, for the isotope's tabulated quadrupole moment Q (Stone, IAEA, INDC(NDS)-0833, 2021). A site's number counts its element's sites in the structure's order.", "Our tests had no ²H. Where water or a CH₃, NH₃ or NH₄ group turns, a measured coupling is an average, and can be far smaller.", "The remaining notes are on the crystal's structure and ground state.", "In a crystal of molecules, the gap in r²SCAN+rVV10 was typically 35 to 45% narrower than by G₀W₀ in our tests."], "caution": "Some of these results are doubtful; see the notes after them.", "structure": {"cell": {"a": 6.042, "b": 9.209, "c": 14.539, "alpha": 78.69, "beta": 78.49, "gamma": 82.18}, "sites": [["C", "2i", 0.0358, 0.017, 0.3599], ["C", "2i", 0.0725, 0.4414, 0.1685], ["C", "2i", 0.0647, 0.769, 0.4523], ["C", "2i", 0.0685, 0.9834, 0.2586], ["C", "2i", 0.0814, 0.5082, 0.2451], ["C", "2i", 0.1036, 0.4118, 0.6], ["C", "2i", 0.105, 0.4865, 0.6809], ["C", "2i", 0.116, 0.0968, 0.8636], ["C", "2i", 0.1268, 0.6168, 0.8334], ["C", "2i", 0.1521, 0.0451, 0.7672], ["C", "2i", 0.2609, 0.0447, 0.3807], ["C", "2i", 0.3052, 0.784, 0.454], ["C", "2i", 0.3002, 0.5509, 0.6827], ["C", "2i", 0.3123, 0.6162, 0.7596], ["C", "2i", 0.3371, 0.0965, 0.8949], ["C", "2i", 0.3923, 0.9147, 0.4259], ["C", "2i", 0.4253, 0.2167, 0.9035], ["H", "2i", 0.0213, 0.2869, 0.4791], ["H", "2i", 0.008, 0.0222, 0.9166], ["H", "2i", 0.0256, 0.2087, 0.8581], ["H", "2i", 0.0843, 0.8837, 0.6337], ["H", "2i", 0.1381, 0.0796, 0.2097], ["H", "2i", 0.1962, 0.8882, 0.2509], ["H", "2i", 0.2157, 0.4365, 0.1107], ["H", "2i", 0.2332, 0.5567, 0.2475], ["H", "2i", 0.2342, 0.1302, 0.7127], ["H", "2i", 0.2707, 0.9438, 0.7677], ["H", "2i", 0.3355, 0.3271, 0.8904], ["H", "2i", 0.405, 0.6836, 0.481], ["H", "2i", 0.4444, 0.5472, 0.625], ["H", "2i", 0.4333, -0.0121, 0.9087], ["H", "2i", 0.4102, 0.7918, 0.0756], ["H", "2i", 0.4633, 0.6659, 0.7612], ["H", "2i", 0.4357, 0.0736, 0.5677], ["O", "2i", 0.0675, 0.6755, 0.3821], ["O", "2i", 0.0677, 0.0976, 0.5687], ["O", "2i", 0.2413, 0.4252, 0.5264], ["O", "2i", 0.3331, 0.1663, 0.3534], ["Br", "2i", 0.1499, 0.6947, 0.9421]], "relaxed_in": "r²SCAN+rVV10", "starting_structure": "a measured one from the Crystallography Open Database"}, "values": {"sites": {"C1": {"Vzz_1e21_V_per_m2": 4.07, "asymmetry": 0.11}, "C2": {"Vzz_1e21_V_per_m2": 2.55, "asymmetry": 0.26}, "C3": {"Vzz_1e21_V_per_m2": -4.48, "asymmetry": 0.78}, "C4": {"Vzz_1e21_V_per_m2": 0.96, "asymmetry": 0.63}, "C5": {"Vzz_1e21_V_per_m2": 3.32, "asymmetry": 0.06}, "C6": {"Vzz_1e21_V_per_m2": -3.5, "asymmetry": 0.92}, "C7": {"Vzz_1e21_V_per_m2": 1.97, "asymmetry": 0.76}, "C8": {"Vzz_1e21_V_per_m2": -0.59, "asymmetry": 0.3}, "C9": {"Vzz_1e21_V_per_m2": -3.7, "asymmetry": 0.46}, "C10": {"Vzz_1e21_V_per_m2": -0.73, "asymmetry": 0.9}, "C11": {"Vzz_1e21_V_per_m2": 5.0, "asymmetry": 0.16}, "C12": {"Vzz_1e21_V_per_m2": 3.93, "asymmetry": 0.46}, "C13": {"Vzz_1e21_V_per_m2": 3.49, "asymmetry": 0.1}, "C14": {"Vzz_1e21_V_per_m2": 2.8, "asymmetry": 0.3}, "C15": {"Vzz_1e21_V_per_m2": 3.19, "asymmetry": 0.5}, "C16": {"Vzz_1e21_V_per_m2": 3.06, "asymmetry": 0.43}, "C17": {"Vzz_1e21_V_per_m2": 2.44, "asymmetry": 0.5}, "H1": {"Vzz_1e21_V_per_m2": 2.54, "asymmetry": 0.06, "isotope": "2H", "quadrupole_coupling_size_MHz": 0.175, "highest_NQR_line_MHz": 0.134}, "H2": {"Vzz_1e21_V_per_m2": 2.69, "asymmetry": 0.02, "isotope": "2H", "quadrupole_coupling_size_MHz": 0.186, "highest_NQR_line_MHz": 0.14}, "H3": {"Vzz_1e21_V_per_m2": 2.72, "asymmetry": 0.02, "isotope": "2H", "quadrupole_coupling_size_MHz": 0.188, "highest_NQR_line_MHz": 0.142}, "H4": {"Vzz_1e21_V_per_m2": 2.63, "asymmetry": 0.06, "isotope": "2H", "quadrupole_coupling_size_MHz": 0.182, "highest_NQR_line_MHz": 0.139}, "H5": {"Vzz_1e21_V_per_m2": 2.71, "asymmetry": 0.03, "isotope": "2H", "quadrupole_coupling_size_MHz": 0.187, "highest_NQR_line_MHz": 0.142}, "H6": {"Vzz_1e21_V_per_m2": 2.69, "asymmetry": 0.05, "isotope": "2H", "quadrupole_coupling_size_MHz": 0.186, "highest_NQR_line_MHz": 0.141}, "H7": {"Vzz_1e21_V_per_m2": 2.87, "asymmetry": 0.07, "isotope": "2H", "quadrupole_coupling_size_MHz": 0.198, "highest_NQR_line_MHz": 0.152}, "H8": {"Vzz_1e21_V_per_m2": 2.85, "asymmetry": 0.05, "isotope": "2H", "quadrupole_coupling_size_MHz": 0.197, "highest_NQR_line_MHz": 0.15}, "H9": {"Vzz_1e21_V_per_m2": 2.76, "asymmetry": 0.02, "isotope": "2H", "quadrupole_coupling_size_MHz": 0.191, "highest_NQR_line_MHz": 0.144}, "H10": {"Vzz_1e21_V_per_m2": 2.7, "asymmetry": 0.04, "isotope": "2H", "quadrupole_coupling_size_MHz": 0.186, "highest_NQR_line_MHz": 0.142}, "H11": {"Vzz_1e21_V_per_m2": 2.9, "asymmetry": 0.06, "isotope": "2H", "quadrupole_coupling_size_MHz": 0.201, "highest_NQR_line_MHz": 0.153}, "H12": {"Vzz_1e21_V_per_m2": 2.75, "asymmetry": 0.02, "isotope": "2H", "quadrupole_coupling_size_MHz": 0.19, "highest_NQR_line_MHz": 0.144}, "H13": {"Vzz_1e21_V_per_m2": 2.78, "asymmetry": 0.04, "isotope": "2H", "quadrupole_coupling_size_MHz": 0.192, "highest_NQR_line_MHz": 0.146}, "H14": {"Vzz_1e21_V_per_m2": 2.8, "asymmetry": 0.05, "isotope": "2H", "quadrupole_coupling_size_MHz": 0.194, "highest_NQR_line_MHz": 0.147}, "H15": {"Vzz_1e21_V_per_m2": 2.96, "asymmetry": 0.05, "isotope": "2H", "quadrupole_coupling_size_MHz": 0.205, "highest_NQR_line_MHz": 0.156}, "H16": {"Vzz_1e21_V_per_m2": 2.83, "asymmetry": 0.07, "isotope": "2H", "quadrupole_coupling_size_MHz": 0.195, "highest_NQR_line_MHz": 0.15}, "H17": {"Vzz_1e21_V_per_m2": 2.75, "asymmetry": 0.04, "isotope": "2H", "quadrupole_coupling_size_MHz": 0.19, "highest_NQR_line_MHz": 0.144}, "O1": {"Vzz_1e21_V_per_m2": 15.5, "asymmetry": 0.38, "isotope": "17O", "quadrupole_coupling_size_MHz": 9.57, "highest_NQR_line_MHz": 2.79}, "O2": {"Vzz_1e21_V_per_m2": 18.0, "asymmetry": 0.89, "isotope": "17O", "quadrupole_coupling_size_MHz": 11.2, "highest_NQR_line_MHz": 3.0}, "O3": {"Vzz_1e21_V_per_m2": -14.4, "asymmetry": 0.05, "isotope": "17O", "quadrupole_coupling_size_MHz": 8.91, "highest_NQR_line_MHz": 2.67}, "O4": {"Vzz_1e21_V_per_m2": -18.1, "asymmetry": 0.28, "isotope": "17O", "quadrupole_coupling_size_MHz": 11.2, "highest_NQR_line_MHz": 3.3}, "Br": {"Vzz_1e21_V_per_m2": 73.6, "asymmetry": 0.13, "Vzz_axis": "towards a neighbouring C", "isotope": "79Br", "quadrupole_coupling_size_MHz": 549, "highest_NQR_line_MHz": 276}}}, "ground_state": {"method": "r²SCAN+rVV10", "program": "dft", "energy_above_hull_meV_per_atom": 238, "magnetic_order": "none"}, "notes_on_the_results": {"notes": ["By Löwdin's projections, Br's p orbital along the axis of Vzz holds 1.20 electrons, and the two across it 1.94 each on average. These counts move charge from anions to cations, so they compare only between sites with like neighbours, and to about 0.03 electron. In our tests such counts followed large changes of a gradient, but not always those of about 10%.", "Where the asymmetry is near 1, Vzz's sign and axis say little."]}, "run_times": {"this_property": ["r²SCAN+rVV10 single point with electric field gradients (78 atoms, 60 k-points): 32 s on 16 vCPUs (Intel Xeon).", "r²SCAN+rVV10 single point (78 atoms, 60 k-points): 74 s on 16 vCPUs (Intel Xeon).", "Together these used 28 vCPU-minutes."]}}